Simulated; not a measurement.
{"formula": "Cr2F5", "space_group": "C2/c", "property": "phonon spectrum", "method": {"name": "harmonic phonons by finite displacements in r²SCAN+U", "program": "The DFT code for the forces and phonopy 4.13 for the interpolation, with our own scripts for the force constants and sums", "known_error": "In our tests of r²SCAN on magnetic insulators, mostly with a U, the highest optical frequency at Γ, without any longitudinal shift, was typically 1% from the measured one and at worst 35% (17 crystals), and the entropy, which lacks the spins' part, up to 22% too low (4)."}, "notes": ["The force constants are from frozen waves at 6 distinct wavevectors, on a superlattice that is at least 10 Å across.", "The LO–TO splitting is from Born charges and ε∞ found by perturbation theory with PBEsol+U, on the crystal as relaxed in PBEsol+U, with a U of 2.8 eV on Cr, so the longitudinal modes and the highest frequency are less sure than the rest.", "The optical frequencies at Γ are without the shift of the longitudinal modes.", "The sums over the modes are given whether or not the crystal survives to each temperature, and leave out anharmonicity, thermal expansion and the spins' part.", "An instability between the calculated wavevectors could be missed, as could a weak one to a uniform strain.", "The Debye temperature is that of a Debye spectrum with the same mean frequency, and can lie far from the usual one, which rests on the sound waves.", "The dispersion's lines are in the reciprocal axes of the conventional cell, and run from Γ up to the wave that doubles the primitive cell. A point with * is interpolated, which is least sure for the lowest branches, and can make a real mode imaginary. At ζ = 0 the longitudinal modes have their shift for that direction.", "Wavevectors q are in the reciprocal axes of the conventional cell.", "The remaining notes are on the crystal's structure and ground state.", "In our tests on five chlorides and bromides, the gap in r²SCAN with a U was up to 1.5 eV too narrow. We have tested no fluoride, whose gap may be several eV too narrow.", "r²SCAN+U can choose the wrong magnetic order, or give one to a crystal that really has none."], "caution": "The crystal's structure or ground state is in some doubt; see the notes after the results.", "structure": {"cell": {"a": 7.809, "b": 7.456, "c": 7.131, "beta": 120.53}, "sites": [["Cr", "4c", 0.25, 0.25, 0], ["Cr", "4d", 0.25, 0.25, 0.5], ["F", "4e", 0, 0.1842, 0.25], ["F", "8f", 0.1326, 0.2232, 0.6787], ["F", "8f", 0.1811, 0.4957, 0.4603]], "relaxed_in": "r²SCAN+U (U = 1 eV on Cr)", "starting_structure": "a measured one from the Crystallography Open Database"}, "values": {"has_imaginary_modes": false, "highest_frequency_cm-1": 716, "optical_frequencies_at_gamma_cm-1": [45, 115, 120, 121, 134, 144, 144, 148, 167, 174, 204, 211, 213, 215, 220, 222, 250, 251, 263, 268, 271, 284, 297, 297, 410, 414, 421, 425, 458, 482, 488, 499, 527, 536, 559, 571, 572, 603, 625], "highest_longitudinal_frequency_at_gamma_cm-1": 716, "frequencies_at_zone_boundary_cm-1": {"q = (1, 0, 0)": [52, 68, 83, 91, 95, 105, 106, 124, 125, 143, 158, 181, 183, 186, 191, 199, 225, 233, 237, 245, 248, 250, 265, 265, 286, 297, 302, 408, 408, 424, 460, 466, 474, 500, 526, 527, 536, 556, 570, 577, 621, 628], "q = (1/2, 1/2, 1/2)": [53, 76, 90, 95, 109, 110, 124, 132, 143, 151, 167, 169, 182, 188, 205, 216, 227, 239, 243, 250, 250, 275, 280, 307, 314, 327, 333, 338, 345, 361, 377, 459, 501, 502, 503, 527, 536, 550, 606, 628, 639, 658], "q = (1, 0, 1/2)": [67, 67, 78, 78, 103, 103, 111, 111, 159, 159, 177, 177, 185, 185, 206, 206, 225, 225, 236, 236, 245, 245, 275, 275, 320, 320, 352, 352, 383, 383, 438, 438, 492, 492, 522, 522, 572, 572, 576, 576, 636, 636], "q = (0, 0, 1/2)": [70, 70, 75, 75, 107, 107, 118, 118, 128, 128, 161, 161, 184, 184, 218, 218, 227, 227, 252, 252, 258, 258, 272, 272, 321, 321, 353, 353, 377, 377, 420, 420, 502, 502, 521, 521, 571, 571, 596, 596, 638, 638], "q = (1/2, 1/2, 0)": [79, 80, 86, 94, 99, 113, 128, 138, 144, 159, 159, 162, 176, 191, 206, 217, 219, 241, 244, 244, 259, 263, 286, 289, 315, 317, 337, 353, 361, 361, 424, 429, 481, 481, 517, 518, 554, 554, 615, 620, 652, 652]}, "dispersion_cm-1": {"(ζ, 0, 0)": {"ζ = 0": [0, 0, 0, 45, 115, 120, 131, 144, 144, 145, 148, 168, 174, 204, 211, 215, 216, 220, 222, 250, 251, 263, 268, 282, 284, 297, 297, 414, 421, 425, 430, 458, 482, 488, 499, 527, 559, 571, 572, 603, 620, 625], "ζ = 1/2*": [44, 54, 63, 99, 103, 113, 114, 136, 141, 145, 169, 170, 175, 182, 198, 205, 221, 231, 234, 248, 250, 262, 268, 276, 288, 293, 353, 362, 419, 424, 432, 443, 472, 492, 515, 521, 563, 573, 573, 587, 629, 640], "ζ = 1": [52, 68, 83, 91, 95, 105, 106, 124, 125, 143, 158, 181, 183, 186, 191, 199, 225, 233, 237, 245, 248, 250, 265, 265, 286, 297, 302, 408, 408, 424, 460, 466, 474, 500, 526, 527, 536, 556, 570, 577, 621, 628]}, "(0, ζ, 0)": {"ζ = 0": [0, 0, 0, 45, 115, 120, 121, 134, 144, 144, 148, 167, 174, 204, 211, 213, 215, 221, 222, 250, 257, 263, 268, 271, 292, 297, 297, 410, 414, 421, 426, 458, 482, 488, 499, 527, 536, 559, 571, 603, 625, 716], "ζ = 1/2*": [48, 60, 87, 92, 111, 113, 118, 123, 136, 154, 169, 169, 177, 190, 213, 215, 217, 235, 242, 254, 262, 266, 277, 282, 298, 308, 321, 332, 360, 415, 418, 464, 473, 499, 502, 526, 535, 551, 602, 609, 635, 690], "ζ = 1": [52, 68, 83, 91, 95, 105, 106, 124, 125, 143, 158, 181, 183, 186, 191, 199, 225, 233, 237, 245, 248, 250, 265, 265, 286, 297, 302, 408, 408, 424, 460, 466, 474, 500, 526, 527, 536, 556, 570, 577, 621, 628]}, "(0, 0, ζ)": {"ζ = 0": [0, 0, 0, 45, 115, 120, 121, 135, 144, 144, 148, 168, 174, 205, 211, 215, 217, 220, 222, 250, 251, 263, 268, 282, 284, 297, 297, 414, 418, 421, 425, 458, 482, 488, 521, 527, 559, 571, 572, 603, 625, 642], "ζ = 1/4*": [34, 43, 68, 82, 89, 110, 115, 127, 138, 141, 153, 174, 177, 199, 204, 217, 218, 230, 238, 251, 251, 261, 278, 282, 300, 302, 304, 395, 396, 416, 421, 430, 495, 495, 522, 523, 571, 571, 574, 605, 631, 641], "ζ = 1/2": [70, 70, 75, 75, 107, 107, 118, 118, 128, 128, 161, 161, 184, 184, 218, 218, 227, 227, 252, 252, 258, 258, 272, 272, 321, 321, 353, 353, 377, 377, 420, 420, 502, 502, 521, 521, 571, 571, 596, 596, 638, 638]}}, "density_of_states": {"bin_width_cm-1": 40, "percent_of_modes": [0, 5, 10, 9, 9, 10, 11, 7, 4, 4, 5, 2, 6, 6, 3, 5, 2, 0]}, "mean_frequency_cm-1": 303, "mean_frequency_by_element_cm-1": {"Cr": 288, "F": 310}, "debye_temperature_of_the_mean_frequency_K": 582, "widest_gap_cm-1": 0, "zero_point_energy_meV_per_atom": 56.4, "vibrational_free_energy_meV_per_atom": {"50 K": 56, "100 K": 54, "200 K": 43, "298 K": 23, "600 K": -74, "1000 K": -261}, "vibrational_entropy_J_per_K_mol_atoms": {"50 K": 1.7, "100 K": 6.2, "200 K": 15.3, "298 K": 22.8, "600 K": 38.3, "1000 K": 50.6}, "isochoric_heat_capacity_J_per_K_mol_atoms": {"50 K": 3.7, "100 K": 9.6, "200 K": 16.9, "298 K": 20.3, "600 K": 23.6, "1000 K": 24.4}, "isochoric_specific_heat_at_298_K_J_per_g_K": 0.716, "mean_on_site_force_constant_N_per_m": {"Cr": 340, "F": 142}, "rms_displacement_along_one_axis_at_298_K_Å": {"Cr": 0.086, "F": 0.122}, "rms_displacement_along_one_axis_at_0_K_Å": {"Cr": 0.042, "F": 0.066}, "rms_displacement_by_axis_at_298_K_Å": {"Cr": {"a": 0.1, "b": 0.081, "c": 0.081}, "F": {"a": 0.135, "b": 0.115, "c": 0.129}}}, "ground_state": {"method": "r²SCAN+U", "program": "dft", "energy_above_hull_meV_per_atom": 10, "magnetic_order": "antiferromagnetic"}, "notes_on_the_results": {"notes": ["The zone's boundary is listed only where a wave doubles the cell. The softest mode there has 100% of its kinetic energy on F. F moves furthest.", "The spectrum has no gap wider than 6 cm⁻¹.", "The forces are those of its calculated antiferromagnetic order at 0 K.", "The remaining notes are on the crystal's structure and ground state.", "The lowest calculated mixture of competing phases rests on the fitted energy of Cr, with which that metal's compounds are usually off by 0.1 eV for each of its atoms, and seldom by over 0.3. Alloys and other metal-rich compounds of Cr are left out in r²SCAN+U, and one of them might lower the mixture.", "In rougher runs, whose k-points may differ, another magnetic order has nearly the lowest one's energy, and a gap in r²SCAN+U that is about 0.4 eV wider."]}, "run_times": {"this_property": ["r²SCAN+U single point, 107 runs (spin-polarised): from 18 s (28 atoms, 96 k-points) to 2.5 min (56 atoms, 48 k-points) on 16 vCPUs, summing to 2.1 h.", "PBEsol+U single point, 2 runs (28 atoms, 36 k-points, spin-polarised): 10 to 30 s each on 4 vCPUs (AMD EPYC).", "PBEsol+U single point (28 atoms, 120 k-points, spin-polarised): 18 s on 16 vCPUs (AMD EPYC).", "PBEsol+U search for the lowest filling of the orbitals (28 atoms, 8 k-points, spin-polarised, light settings): 62 s on 4 vCPUs (AMD EPYC).", "PBEsol+U relaxation (28 atoms, 36 k-points, spin-polarised, 7 steps): 17 s on 16 vCPUs (AMD EPYC).", "PBEsol+U single point with band energies, 3 runs (28 atoms, 120 k-points, spin-polarised): from 27 s (bands at 50 k-points) to 34 s (bands at 77 k-points) on 16 vCPUs (AMD EPYC), summing to 88 s.", "PBEsol+U DFPT permittivity and Born charges with their ground state (28 atoms, 72 k-points, 192-point k-mesh for the field's response in a reduced basis, spin-polarised): 9.7 min on 16 vCPUs (AMD EPYC).", "phonopy, phonon spectrum and thermal properties from given force constants (14 atoms): 12 s on 4 vCPUs (Intel Xeon).", "phonopy, phonon density of states from given force constants (14 atoms): 5 s on 4 vCPUs (Intel Xeon).", "phonopy, phonon dispersion from given force constants (14 atoms): 2 s on 4 vCPUs (Intel Xeon).", "Together these used 37 vCPU-hours."]}}